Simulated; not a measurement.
{"series": "Capture at the levels of C_O–Y_Hf in Hf₀.₅Zr₀.₅O₂ in hafnia's polar orthorhombic form, with Hf and Zr in alternate (001) planes", "what_changes": "the charge", "about": "These values are gathered from the members' own records, and the series may have further members that aren't given here. A pair of members is compared in the methods that have both. The methods disagree on it if two put it in opposite orders, each by more than any stated margin, and it's otherwise too close to tell if one is within that margin. Signs are counted likewise. A percentage is null where the mean size is within the margin. Agreement between methods doesn't show that they're right.", "quantities": [{"quantity": "the level above the valence band, in eV", "methods_and_checks": ["DFT, in supercells of 120 to 224 sites, with the screened hybrid HSE06, r²SCAN with 1/ε∞ of exact exchange (DD-r²SCAN), the middle-range hybrid HISS and plain r²SCAN. Each has its own band edges and its own curves, along the line between the two charges' minima. A small v is a vacancy. HSE06's levels passed their lab check, missing 55 measured ones, mostly in Si, Ge and GaN, by 0.13 eV on average (10% of the gap), while HISS's and r²SCAN's failed it. HSE06's differences within a host missed by 0.14 eV, nearly their own mean size, its only three in oxides were about 0.4 eV too shallow, and no gate oxide or silicon nitride was checked."], "members": [{"member": "(+1/0)", "note": "It lies on site 1 of O's 4 kinds (1 Hf and 2 Zr at a mean 2.11 Å in the crystal). 0 is never the stable charge. Its own record has further notes. In C_O–Y_Hf(+1), C has left its site.", "HSE06": 3.32, "DD-r²SCAN": 3.52, "HISS": 3.87, "r²SCAN": 2.39}, {"member": "(-2/-3)", "note": "It lies on site 4 of O's 4 kinds (2 Hf and 2 Zr at a mean 2.19 Å in the crystal). Its own record has further notes.", "HSE06": 3.49, "DD-r²SCAN": 3.97, "HISS": 4.26, "r²SCAN": 2.77}], "agreement": {"margin": 0.03, "all methods": {"on_each_member's_sign": {"disagree": 0}, "on_each_pair's_order": {"disagree": 0}}, "DD-r²SCAN against HSE06": {"on_each_member's_sign": {"disagree": 0}, "on_each_pair's_order": {"disagree": 0}, "mean_difference": 0.34, "mean_absolute_difference_as_percent_of_the_mean_size": 10.0, "mean_absolute_difference_in_changes_between_members_as_percent_of_their_mean_size": 164.7}, "HISS against HSE06": {"on_each_member's_sign": {"disagree": 0}, "on_each_pair's_order": {"disagree": 0}, "mean_difference": 0.66, "mean_absolute_difference_as_percent_of_the_mean_size": 19.4, "mean_absolute_difference_in_changes_between_members_as_percent_of_their_mean_size": 129.4}, "r²SCAN against HSE06": {"on_each_member's_sign": {"disagree": 0}, "on_each_pair's_order": {"disagree": 0}, "mean_difference": -0.825, "mean_absolute_difference_as_percent_of_the_mean_size": 24.2, "mean_absolute_difference_in_changes_between_members_as_percent_of_their_mean_size": 123.5}}}, {"quantity": "the mean of the two charges' relaxation energies, in eV", "methods_and_checks": ["DFT, in supercells of 120 to 224 sites, with the screened hybrid HSE06, r²SCAN with 1/ε∞ of exact exchange (DD-r²SCAN), the middle-range hybrid HISS and plain r²SCAN. Each has its own band edges and its own curves, along the line between the two charges' minima. A small v is a vacancy. These missed their lab check: 20 in HSE06, mostly in GaN, were too large by 0.17 eV on average (53% of their mean), as an offset and not a factor, though changes within a host were good to 28%."], "members": [{"member": "(+1/0)", "note": "It lies on site 1 of O's 4 kinds (1 Hf and 2 Zr at a mean 2.11 Å in the crystal). 0 is never the stable charge. Its own record has further notes. In C_O–Y_Hf(+1), C has left its site. HSE06's, DD-r²SCAN's, HISS's and r²SCAN's rest on an extended curve.", "HSE06": 2.45, "DD-r²SCAN": 2.57, "HISS": 2.69, "r²SCAN": 2.3}, {"member": "(-2/-3)", "note": "It lies on site 4 of O's 4 kinds (2 Hf and 2 Zr at a mean 2.19 Å in the crystal). Its own record has further notes.", "HSE06": 0.96, "DD-r²SCAN": 0.98, "HISS": 1.03, "r²SCAN": 0.89}], "agreement": {"margin": 0.03, "all methods": {"on_each_member's_sign": {"disagree": 0}, "on_each_pair's_order": {"disagree": 0}}, "DD-r²SCAN against HSE06": {"on_each_member's_sign": {"disagree": 0}, "on_each_pair's_order": {"disagree": 0}, "mean_difference": 0.07, "mean_absolute_difference_as_percent_of_the_mean_size": 4.1, "mean_absolute_difference_in_changes_between_members_as_percent_of_their_mean_size": 6.7}, "HISS against HSE06": {"on_each_member's_sign": {"disagree": 0}, "on_each_pair's_order": {"disagree": 0}, "mean_difference": 0.155, "mean_absolute_difference_as_percent_of_the_mean_size": 9.1, "mean_absolute_difference_in_changes_between_members_as_percent_of_their_mean_size": 11.4}, "r²SCAN against HSE06": {"on_each_member's_sign": {"disagree": 0}, "on_each_pair's_order": {"disagree": 0}, "mean_absolute_difference_as_percent_of_the_mean_size": 6.5, "mean_absolute_difference_in_changes_between_members_as_percent_of_their_mean_size": 5.4}}}, {"quantity": "the classical barrier to capturing an electron, in eV, where the level is in the gap and the curves give one under 2.5", "methods_and_checks": ["DFT, in supercells of 120 to 224 sites, with the screened hybrid HSE06, r²SCAN with 1/ε∞ of exact exchange (DD-r²SCAN), the middle-range hybrid HISS and plain r²SCAN. Each has its own band edges and its own curves, along the line between the two charges' minima. A small v is a vacancy. These missed their lab check: half of 16 in HSE06 were 0.12 to 2.3 eV where the measured activation energy is under 0.09, so a high one doesn't show that the real capture is slow."], "members": [{"member": "(+1/0)", "note": "It lies on site 1 of O's 4 kinds (1 Hf and 2 Zr at a mean 2.11 Å in the crystal). 0 is never the stable charge. Its own record has further notes. In C_O–Y_Hf(+1), C has left its site. HSE06's, DD-r²SCAN's, HISS's and r²SCAN's rest on an extended curve.", "DD-r²SCAN": 0.04}, {"member": "(-2/-3)", "note": "It lies on site 4 of O's 4 kinds (2 Hf and 2 Zr at a mean 2.19 Å in the crystal). Its own record has further notes."}]}, {"quantity": "the classical barrier to capturing a hole, in eV, where the level is in the gap and the curves give one under 2.5", "methods_and_checks": ["DFT, in supercells of 120 to 224 sites, with the screened hybrid HSE06, r²SCAN with 1/ε∞ of exact exchange (DD-r²SCAN), the middle-range hybrid HISS and plain r²SCAN. Each has its own band edges and its own curves, along the line between the two charges' minima. A small v is a vacancy. These missed their lab check: half of 16 in HSE06 were 0.12 to 2.3 eV where the measured activation energy is under 0.09, so a high one doesn't show that the real capture is slow."], "members": [{"member": "(+1/0)", "note": "It lies on site 1 of O's 4 kinds (1 Hf and 2 Zr at a mean 2.11 Å in the crystal). 0 is never the stable charge. Its own record has further notes. In C_O–Y_Hf(+1), C has left its site. HSE06's is not found, as the level stops moving."}, {"member": "(-2/-3)", "note": "It lies on site 4 of O's 4 kinds (2 Hf and 2 Zr at a mean 2.19 Å in the crystal). Its own record has further notes. DD-r²SCAN's and r²SCAN's rest on an extended curve."}]}]}